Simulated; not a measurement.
{"formula": "CeCoFe2O6", "space_group": "Pnn2", "property": "magnetic ground state among collinear orders", "method": {"name": "r²SCAN+U (U = 1 eV on Ce, 2.3 eV on Co and 2.5 eV on Fe)", "program": "dft", "known_error": "On oxides and halides with a U in our tests, it told rightly whether a magnet has a net moment or is an antiferromagnet in 158 of 184, missed measured ordered moments by 0.3 μB on average, and gave an order to 10 of 11 that really have none."}, "notes": ["The moments are spins alone, and a site's is that within a sphere whose radius is about 0.4 of its atom's shortest bond.", "A label such as Fe2 counts that element's sites, in the structure's order.", "In our tests on oxides, the gap in r²SCAN with a U missed measured ones by 0.5 eV on average, and was about as often too wide as too narrow."], "caution": "Some of these results are doubtful; see the notes after them.", "structure": {"cell": {"a": 5.079, "b": 5.4, "c": 8.769}, "sites": [["Ce", "2a", 0, 0, 0], ["Co", "2a", 0, 0, 0.3928], ["Fe", "2b", 0, 0.5, 0.1957], ["Fe", "2b", 0, 0.5, 0.8052], ["O", "4c", 0.1982, 0.3562, 0.0108], ["O", "4c", 0.2302, 0.8158, 0.2], ["O", "4c", 0.236, 0.2942, 0.3335]], "relaxed_in": "r²SCAN+U (U = 1 eV on Ce, 2.3 eV on Co and 2.5 eV on Fe)", "starting_structure": "a calculated one from the Alexandria database"}, "values": {"magnetic_order": "ferrimagnetic", "kind_of_order_is_decided_in_this_method": true, "net_moment_μB_per_formula_unit": 3.0, "magnetisation_T": 0.29, "site_moments_μB": {"Ce": 0.03, "Co": 2.56, "Fe2": 3.82, "Fe1": -3.97, "O3": 0.05, "O2": 0.07}, "list_of_orders": [{"order": "the ground state's order (spins opposed in none of the Co–Fe2 pairs at 2.65 Å, all of the Co–Fe1 pairs at 3.21 Å, all of the Fe1–Fe2 pairs at 3.42 Å and all at 3.83 Å)", "energy_meV_per_magnetic_atom": -124}, {"order": "spins opposed in half of the Co–Fe2 pairs at 2.65 Å, half of the Co–Fe1 pairs at 3.21 Å, half of the Fe1–Fe2 pairs at 3.42 Å and all at 3.83 Å", "energy_meV_per_magnetic_atom": -113}, {"order": "spins opposed in none of the Co–Fe2 pairs at 2.65 Å, all of the Co–Fe1 pairs at 3.21 Å, half of the Fe1–Fe2 pairs at 3.42 Å and all at 3.83 Å", "energy_meV_per_magnetic_atom": -111}, {"order": "Co opposed to Fe (spins opposed in all of the Co–Fe2 pairs at 2.65 Å, all of the Co–Fe1 pairs at 3.21 Å, none of the Fe1–Fe2 pairs at 3.42 Å and none at 3.83 Å)", "energy_meV_per_magnetic_atom": -9.8}, {"order": "parallel spins", "energy_meV_per_magnetic_atom": 0}]}, "ground_state": {"method": "r²SCAN+U", "program": "dft", "energy_above_hull_meV_per_atom": 190}, "notes_on_the_results": {"notes": ["By their coarse meshes of k-points, the list's energies can be several meV off.", "The crystal's relaxation began in space group P2_1/c with 20 atoms in the primitive cell, and didn't keep that symmetry.", "Spins are parallel out to 2.65 Å, and opposed in all of the Co–Fe1 pairs at 3.21 Å and in all of the Fe1–Fe2 pairs at 3.42 Å. The pairs that O bridges at over 140° are Fe–O–Fe at 3.83 Å (147°), all opposed.", "This is the lowest state found from 50 collinear starts. The list's distances and energies, per Co or Fe atom, are from rougher runs with fewer k-points, on one structure close to the final one. With the two compared states relaxed and with the full k-points, this state lies 119 meV per Co or Fe atom below parallel spins. The list leaves out further states, from −108 up.", "Parallel spins gain 79 meV per Co or Fe atom by a distortion that changes the crystal's symmetry, to which an opposed order led, and the comparison allows for that.", "The electrons with a U may settle in several states, and this is the lowest that a search found in this cell."]}}